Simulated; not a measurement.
{"formula": "CaBiO3", "space_group": "Pnma", "property": "plasma frequency and Fermi velocity", "method": {"name": "r²SCAN", "program": "The DFT code and BoltzTraP2 26.3.1", "known_error": "In our tests on 28 metals, its plasma frequencies missed the measured ones by 13% in the median and were mostly too high, most of all in the magnets Fe and FeSn, at 1.7 and 2.6 times the measured."}, "notes": ["BoltzTraP2 interpolated the bands from 5808 irreducible k-points. The sums over the Fermi surface are at 300 K, without spin–orbit coupling. The plasma frequency is Drude's, unscreened. All electrons are taken to have one mean free path λ, which isn't calculated. Correlations that make electrons heavier are left out."], "caution": "Some of these results are doubtful; see the notes after them.", "values": {"plasma_frequency_eV": 1.74, "rms_fermi_velocity_1e5_m_per_s": 3.05, "resistivity_times_mean_free_path_1e-16_ohm_m2": 53.4, "lowest_plasma_frequency_eV": 0.53, "highest_plasma_frequency_eV": 2.89, "resistivity_times_mean_free_path_along_best_axis_1e-16_ohm_m2": 19.7, "resistivity_times_mean_free_path_along_worst_axis_1e-16_ohm_m2": 504}, "structure": {"cell": {"a": 5.975, "b": 8.622, "c": 5.752}, "sites": [["Ca", "4a", 0, 0, 0], ["Bi", "4c", 0.0279, 0.25, 0.4923], ["O", "4c", 0.3896, 0.25, 0.6687], ["O", "8d", 0.1698, 0.5824, 0.6645]], "relaxed_in": "r²SCAN", "starting_structure": "a calculated one from the Materials Project"}, "ground_state": {"method": "r²SCAN", "program": "dft", "energy_above_hull_meV_per_atom": 132, "magnetic_order": "none"}, "notes_on_the_results": {"notes": ["The plasma frequency is 2.89 eV along a, 0.63 along c and 0.53 along b, with a root mean square of 1.74. On their own k-mesh, these sums have 0.18 states per eV and atom at the Fermi level.", "The resistivity times λ is 19.7 × 10⁻¹⁶ Ω m² along a, 296 along c and 504 along b, with a harmonic mean of 53.4.", "Its free electrons move almost only along one direction. Such a metal often opens a gap by a Peierls distortion, which needs a larger cell or less symmetry than the relaxation allows.", "The remaining notes are on the crystal's structure and ground state.", "The crystal lies 132 meV per atom above another structure of this formula, one from OQMD in space group R3.", "The ground state's bands, in r²SCAN, touch or overlap only slightly, and that functional can close a real gap."]}, "run_times": {"this_property": ["r²SCAN single point with band energies, 17 runs (20 atoms, 150 k-points): from 16 s (bands at 320 k-points) to 1.7 min (bands at 968 k-points) on 16 vCPUs, summing to 14 min.", "BoltzTraP2, band interpolation and Boltzmann transport, 5 runs (20 atoms, 4 bands): from 2 s (54 irreducible k-points) to 23 s (2,112 irreducible k-points) on 4 vCPUs (AMD EPYC), summing to 36 s.", "BoltzTraP2, band interpolation and Boltzmann transport (20 atoms, 4 bands, 5,808 irreducible k-points): 1.7 min on 32 vCPUs (Intel Xeon).", "Together these used 4.6 vCPU-hours."]}}